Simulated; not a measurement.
{"formula": "La2FeNi3As4", "space_group": "P-4m2", "property": "relaxed structure and formation energy", "method": {"name": "r²SCAN", "program": "dft", "known_error": "On magnetic metals in our tests, it missed measured formation enthalpies by 0.08 eV per atom and volumes by 2% on average. Its competing phases and elements may have used any of our builds. Put on one zero, their energies agreed within 0.13 meV per atom in nine of ten, but about one magnetic run in fifty ended in another state."}, "notes": ["A learned potential took the relaxation's first steps, and DFT finished it. No distortion of lower symmetry was looked for, except any that an order of spins or orbitals brings, so the crystal may be unstable against one.", "In our tests the cohesive energies of 22 transition metals missed by 0.4 eV per atom on average, and a compound carries its elements' errors in proportion.", "The states at the Fermi level are averaged over about 0.1 eV.", "A label such as Ni1 counts that element's sites, in the structure's order.", "Our list of phases has no other structure of this formula, so none was compared.", "r²SCAN puts the magnetic metals Cr, Fe and Co too low in energy beside many of their compounds, so one that has been made can seem unstable, most of all where that element is among its competing phases. In our tests, the formation energies of CoSb, Co₂P, Zr₂Co, HfCo₂, FeGe, FeSi and Cr₃Si lay about 0.1 to 0.2 eV per atom above measured ones, but those of Pt's alloys with Cr or Fe (CrPt₃, FePt, FePt₃ and Fe₃Pt) lay about as far below.", "r²SCAN can give a metal moments that are too large, or that the real one lacks, and can choose the wrong order."], "structure": {"cell": {"a": 4.252, "c": 9.567}, "sites": [["La", "2g", 0, 0.5, 0.2543], ["Fe", "1a", 0, 0, 0], ["Ni", "1b", 0.5, 0.5, 0], ["Ni", "2g", 0, 0.5, 0.612], ["As", "1c", 0.5, 0.5, 0.5], ["As", "1d", 0, 0, 0.5], ["As", "2g", 0, 0.5, 0.8692]], "relaxed_in": "r²SCAN", "before_relaxation": {"source": "a calculated one from the Alexandria database", "space_group": "P-4m2", "cell": {"a": 4.257, "c": 9.592}, "sites": [["La", "2g", 0, 0.5, 0.2512], ["Fe", "1a", 0, 0, 0], ["Ni", "1b", 0.5, 0.5, 0], ["Ni", "2g", 0, 0.5, 0.6162], ["As", "1c", 0.5, 0.5, 0.5], ["As", "1d", 0, 0, 0.5], ["As", "2g", 0, 0.5, 0.8711]]}}, "values": {"formation_energy_eV_per_atom": -0.862, "energy_above_hull_meV_per_atom": 36, "cohesive_energy_eV_per_atom": 4.66, "band_gap_eV": 0.0, "states_at_fermi_level_per_eV_per_atom": 0.53, "unenhanced_sommerfeld_coefficient_mJ_per_K2_per_mol_of_atoms": 1.26, "density_g_per_cm3": 7.77, "volume_Å3_per_atom": 17.3, "magnetic_order": "antiferromagnetic", "kind_of_order_is_decided_in_this_method": true, "net_moment_μB_per_formula_unit": 0.0, "dimensions_of_bonding": 3, "is_polar": false, "nearest_neighbours_Å": {"Ni–As": 2.38, "Fe–As": 2.47, "La–As": 3.17}, "neighbours": {"La": "8 As (4 at 3.17 and 4 at 3.23 Å), 2 Fe at 3.23 Å and 7 Ni (2 at 3.23, 4 at 3.27 and 1 at 3.42 Å) [1 more As at 3.68 Å]", "Fe": "4 As at 2.47 Å, 4 Ni at 3.01 Å and 4 La at 3.23 Å [FeAs₄ tetrahedron, angles 105 to 119°]", "Ni1": "4 As at 2.47 Å, 4 Fe at 3.01 Å and 4 La at 3.23 Å [NiAs₄ tetrahedron, angles 105 to 119°]", "Ni2": "5 As (4 at 2.38 and 1 at 2.46 Å) and 5 La (4 at 3.27 and 1 at 3.42 Å) [distorted NiAs₅ square pyramid]", "As1 and As2": "4 Ni at 2.38 Å and 4 La at 3.17 Å", "As3": "3 Ni (1 at 2.46 and 2 at 2.47 Å), 2 Fe at 2.47 Å and 4 La at 3.23 Å"}, "shortest_distances_of_other_pairs_Å": {"Ni–Ni": 3.69}, "lowest_mixture_of_other_formulas": [{"formula": "LaNi2As2", "space_group": "Pnma", "share_of_atoms": 0.679, "formation_energy_eV_per_atom": -0.936, "structure_is_from": "our own calculations"}, {"formula": "LaAs", "space_group": "Fm-3m", "share_of_atoms": 0.129, "formation_energy_eV_per_atom": -1.838, "structure_is_from": "the Materials Project"}, {"formula": "Fe14As", "space_group": "P-1", "share_of_atoms": 0.107, "formation_energy_eV_per_atom": -0.029, "structure_is_from": "our own calculations"}, {"formula": "NiAs2", "space_group": "Pnnm", "share_of_atoms": 0.086, "formation_energy_eV_per_atom": -0.28, "structure_is_from": "the Materials Project"}], "energy_above_that_mixture_meV_per_atom": 36}, "notes_on_the_results": {"notes": ["The hull is built from a list of measured and predicted phases of these elements, in the same method. Most of those were relaxed by a learned potential and then loosely by DFT, which in a few left the potential's cell as it was. Where a further search of such a phase's structure and magnetic order ended lower and lowers the hull, that result counts.", "Through its 8 As, La shares faces with 4 La and 5 Ni, edges with 4 La, 2 Fe and 2 Ni, and corners with 4 La, 4 Fe and 8 Ni. Through its 4 As, Fe shares edges with 4 La and 4 Ni, and corners with 8 La, 4 Fe (Fe–As–Fe 119°) and 4 Ni. Through its 4 As, Ni1 shares edges with 4 La and 4 Fe, and corners with 8 La and 8 Ni (Ni–As–Ni 119 to 120°). Through its 5 As, Ni2 shares faces with 5 La, edges with 4 Ni, and corners with 4 La, 2 Fe and 6 Ni (Ni–As–Ni 120 to 126°).", "The formation energy is relative to double hcp La, ferromagnetic bcc Fe, ferromagnetic fcc Ni and black As (not its usual form)."]}, "run_times": {"relaxation_and_ground_state": ["The learned potential PET-OMat, first guess at the structure, which DFT may not use (10 atoms): 11 s on 4 vCPUs (AMD EPYC).", "r²SCAN single point, 4 runs (10 atoms): from 17 s (256 k-points, light settings) to 33 s (256 k-points, spin-polarised, light settings) on 4 vCPUs (AMD EPYC), summing to 1.7 min.", "r²SCAN single point, 9 runs (spin-polarised): from 19 s (20 atoms, 128 k-points, light settings) to 1.7 min (40 atoms, 128 k-points) on 16 vCPUs (AMD EPYC), summing to 6.2 min.", "r²SCAN relaxation, 3 runs (spin-polarised): from 24 s (10 atoms, 256 k-points, 6 steps) to 3.2 min (40 atoms, 72 k-points, 5 steps) on 16 vCPUs (AMD EPYC), summing to 4.3 min.", "r²SCAN single point with band energies (20 atoms, 256 k-points, bands at 91 k-points, spin-polarised): 83 s on 16 vCPUs (AMD EPYC).", "Together these used 3.3 vCPU-hours."]}}